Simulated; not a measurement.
{"formula": "BaSr2F6", "space_group": "I4/mmm", "property": "point defect", "of": {"defect": "La on Sr's site"}, "method": {"name": "HSE06 supercell at one k-point, with the atoms held where r²SCAN left them after a search in PBEsol, and corrected for its size", "program": "VASP 6.6.1, with our DFT code for the band gap and the permittivities, and pydefect 0.10.1 for the correction"}, "notes": ["Charges from +1 to −1 were calculated, in a supercell of 81 atoms whose images lie 12.5 Å apart. There, at one mean-value k-point, away from Γ, VASP relaxed ten defect structures with PBEsol, and then, with r²SCAN, the best at each charge that the defect held. A relaxation stops, often at its first step in the second functional, once it is predicted to gain under 4 meV more in the first or 8 meV in the second, and that gain is counted. One that runs out of steps may have up to 50 meV left. The size correction (after Kumagai and Oba) uses a static permittivity of 7.1.", "Where La has a partly filled d or f shell, its levels are less sure, since its structures and spins come from semilocal functionals, and a hybrid too can misplace such a shell.", "Only the nearest neighbours are listed, so longer bonds may be left out.", "The remaining notes are on the crystal's structure and ground state.", "The gap of a halide in r²SCAN is typically 25 to 35% too narrow, by our tests."], "caution": "Some of these results are doubtful; see the notes after them.", "values": {"host_band_gap_eV": 8.66, "stable_charges": null, "transition_levels": [{"charges": "+1/0", "above_valence_band_eV": null, "below_conduction_band_eV": null}]}, "structure": {"cell": {"a": 4.177, "c": 17.895}, "sites": [["Ba", "2a", 0, 0, 0], ["Sr", "4e", 0, 0, 0.3295], ["F", "4d", 0, 0.5, 0.25], ["F", "8g", 0, 0.5, 0.0904]], "relaxed_in": "r²SCAN", "starting_structure": "a calculated one from the Alexandria database"}, "ground_state": {"method": "r²SCAN", "program": "our DFT code", "energy_above_hull_meV_per_atom": 14, "magnetic_order": "none"}, "notes_on_the_results": {"notes": ["VASP then ran HSE06 on three of the defect's structures and on the perfect cell, with the atoms held. Those are the states that were stable in r²SCAN or might become so, with any other spin that lay lowest in PBEsol but that neither of the two could hold, and the hybrid hasn't tested any other charge. The valence-band top is the perfect cell's highest level, moved by r²SCAN's step from its k-point to the true top, and the gap of 8.7 eV is HSE06's by our DFT code.", "The study in r²SCAN has these doubts. At a charge of 0 the electron settles on La, whose empty 4f levels r²SCAN puts too low, so that charge's energy and levels aren't settled. Whether a charge more negative than 0 is stable isn't known, since that turns on an energy that this method can't give. The hybrid ran only on its structures, so a level beside a charge of 0 isn't settled here either.", "As the Fermi level rises through the gap, the defect's charge seems to go from +1 to 0. (+1/0) isn't settled, and came out 7.85 eV above the valence-band top and 0.82 eV below the conduction-band bottom. No negative state was found to be stable in the gap (though the crossing (0/−1) lies only 0.04 eV inside the conduction band).", "Counting from the valence-band top, the study from r²SCAN's energies, in the same gap, has (+1/0) at 7.68 eV; (0/−1) at 8.54 eV. Not all of that study's levels are settled.", "At a charge of +1, it has 8 F at 2.44 Å, where Sr had 8 F at 2.53 Å. At a charge of 0, with one unpaired electron and 36% of the atoms' spin on one La, it has 8 F at 2.45 to 2.52 Å, where Sr had 8 F at 2.53 Å.", "HSE06 often makes so wide a gap too narrow, by a few tenths of an eV or, in the widest, by over 2 eV, so levels may lie further from one edge or both than is given, and one just inside the true gap may be missed."], "on_the_method": {"known_error": "Twenty donors' levels were 0.13 eV from measured ones on average, but the eight deeper than 0.1 eV were 0.3 off and the worst 1.2."}}, "run_times": {"this_property": ["Our DFT code, r²SCAN single point (9 atoms, 64 k-points): 6 s on 4 vCPUs (AMD EPYC).", "Our DFT code, HSE06 single point with band energies (9 atoms, 75 k-points, bands at 4 k-points): 39 s on 16 vCPUs (AMD EPYC).", "Our DFT code, r²SCAN single point with band energies (9 atoms, 147 k-points, bands at 4 k-points): 7 s on 4 vCPUs (AMD EPYC).", "Our DFT code, r²SCAN DFPT Γ-point phonons, permittivity and Born charges with their ground state (9 atoms, 64 k-points, further k-points of its own for the field's response): 15 s on 16 vCPUs (AMD EPYC).", "pydefect, finite-size charge corrections, 11 runs: 2 to 3 s each on 4 vCPUs, summing to 24 s.", "Its runs, timed or not, include those on the perfect crystal, and the semilocal search for the defect's structures."]}}